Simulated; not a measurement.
{"property": "migration barrier of a dopant or an impurity", "host": "BN", "host_structure": "hexagonal", "guest": "In", "defect": "interstitial In", "charge": 1, "unpaired_electrons": 0, "choice_of_charge": "A rough first look in r²SCAN tried the charges +3 and +1. This one was taken as the lowest of those over part of the gap. It needn't be the stable one at a given Fermi level.", "definition": "The highest point of the lowest path that was found on which the guest can travel without end in at least one direction, counted from the defect's lowest form (a form is a relaxed local minimum), at a fixed charge and spin. As for diffusion in equilibrium, the path needn't pass through that form, though a guest that starts there has to get out of it first. The guest may take a host atom's site while that atom stays beside it (within 3.3 Å for the lowest form, unless the path has a lower one, and about 4.7 Å on the way, or 0.3 Å more in the larger cell). It leaves out the energy to form the defect, and any trapping at others.", "method": "Plane-wave PAW DFT in our DFT code, on the host's measured lattice (Wyckoff, Crystal Structures, volume 1, 1963), with the supercell fixed and all atoms free, but for one far atom in each layer, whose two coordinates along the layer were fixed to keep the layers in register. Forms were relaxed from many starts and joined by climbing-image elastic bands, in r²SCAN at 420 eV, in 128 sites with one mean-value k-point. The search then went on from its low forms and hops in 432 sites with the Γ point. In all it took 33 relaxations and 12 bands in r²SCAN. r²SCAN's barrier is from single points on the deciding structures, at 520 eV with one mean-value k-point. HSE06's adds to each of those the change from r²SCAN to HSE06 in the 128-site cell, where both relaxed the forms and the bands. HSE06 had no search of its own. The barrier has no spin polarisation. Single points at 420 eV, with the searches' k-points, then tested the lowest form and the highest saddle against r²SCAN's triplet and, if that lay under 2.5 eV above, against a start with opposite spins. Warnings about magnetism can come from those. A charged cell has a uniform background, and no correction, which would nearly cancel in a barrier. There is no zero-point, thermal, spin–orbit or added dispersion term.", "known_errors": "Against measured barriers of interstitials, r²SCAN missed 13 in covalent semiconductors, mostly silicon, by 0.11 eV on average (at worst 0.75 too low); 5 of H, Li and He in TiO₂, SnO₂ and In₂O₃ by 0.42 eV on average (at worst 1.15 too low); and 10 loosely measured ones, most in nitrides, by 0.43 eV on average (at worst 1.15 too low). HSE06 did about as well. None was of a halogen or in HfO₂, ZrO₂ or Al₂O₃, and a measured barrier can include trapping or be along a harder direction. The search can miss a lower form or path. A second one, with other random starts and twice the effort, moved 3 of 97 barriers by over 0.1 eV. VASP, on the same structures, came within 0.02 eV of 18 r²SCAN barriers of closed-shell defects in hosts with a gap, on average, and 0.11 at worst.", "migration_barrier_eV": {"r2SCAN": 0.14, "HSE06": 0.15}, "r2SCAN_barrier_is_for_travel": "within the (0 0 1) plane", "directions": {"about": "These are r²SCAN's as relaxed, and those by extent count from form A. Directions and planes are in the conventional cell, and stand for their equivalents, which together may span more dimensions than one path does. All but the lowest had a lighter search, and so are upper bounds.", "r2SCAN_barriers_by_extent_of_travel_eV": {"within the (0 0 1) plane": 0.14}}, "path": {"about": "Structures and energies here are r²SCAN's as relaxed, before the final single points, and energies count from form A. A letter stands for all of a form's copies by symmetry, and a hop may be taken either way. Up to five of the lowest forms are listed, with those on the path. Other atoms than those named may lie well off their sites.", "forms": {"A": {"r2SCAN_energy_eV": 0.0, "is": "In between the sites. Nearest to the guest are 6 N at 2.72 to 2.73 Å and at least 6 B at 2.73 to 2.74 Å."}}, "hops": [{"hop": 1, "between": ["A", "A"], "largest_moves": "In by 2.5 Å", "r2SCAN_energies_along_it_eV": [0.0, 0.05, 0.14, 0.08, 0.02, 0.0], "is_the_highest": true}], "a_sequence_of_hops_that_repeats": [1], "at_the_highest_saddle": "Nearest to the guest are 2 B at 2.54 to 2.55 Å, 2 N at 2.56 Å, 4 N at 2.93 to 2.94 Å and at least 4 B at 2.96 to 2.97 Å."}, "r2SCAN_as_relaxed_by_sites_in_the_supercell_eV": {"128": 0.15, "432": 0.14, "128, for the larger cell's form and saddle": 0.15}, "structures": {"about": "The cells are the host's measured ones. The atoms are those within 4.5 Å of the guest, in Å from it, as r²SCAN relaxed them. The saddle needn't lie beside the lowest form.", "space_group": "P6_3/mmc (194)", "conventional_cell_ang": [[2.504, 0.0, 0.0], [-1.252, 2.169, 0.0], [0.0, 0.0, 6.661]], "supercell_ang": [[15.024, 0.0, 0.0], [-7.512, 13.011, 0.0], [0.0, 0.0, 19.983]], "lowest_form": ["In 0.00 0.00 0.00", "N -1.25 0.72 -2.31", "N 0.01 1.44 2.31", "N -1.25 -0.74 2.30", "N 1.28 0.72 -2.30", "N 0.01 -1.47 -2.30", "B -1.26 0.72 2.31", "N 1.27 -0.74 2.30", "B 0.01 1.46 -2.31", "B -1.26 -0.75 -2.31", "B 1.29 0.72 2.31", "B 0.01 -1.48 2.31", "B 1.29 -0.75 -2.30", "N -2.49 1.43 2.07", "N 0.01 2.88 -2.07", "N -2.49 -1.46 -2.07", "B -2.50 1.44 -2.07", "B 0.01 2.89 2.07", "N 2.52 1.43 2.07", "B -2.50 -1.46 2.06", "N 0.01 -2.90 2.07", "N 2.52 -1.46 -2.07", "B 2.53 1.44 -2.06", "B 0.01 -2.92 -2.06", "B 2.53 -1.46 2.06", "N -2.49 2.88 -1.93", "N -3.74 0.71 -1.93", "N -1.24 3.60 1.93", "N -3.74 -0.74 1.92", "N 1.26 3.60 1.93", "B -2.49 2.88 1.93", "B -3.75 0.71 1.93", "B -1.24 3.61 -1.93", "B -3.75 -0.73 -1.93", "N -2.49 -2.90 1.92", "N 2.52 2.88 -1.92", "N -1.24 -3.62 -1.92", "B 1.27 3.61 -1.93", "B -2.49 -2.91 -1.93", "N 3.77 0.71 -1.92", "B 2.52 2.88 1.93", "N 3.77 -0.74 1.92", "N 1.26 -3.62 -1.92", "N 2.52 -2.90 1.92", "B -1.24 -3.63 1.93", "B 3.77 0.71 1.93", "B 1.27 -3.63 1.93", "B 3.77 -0.73 -1.93", "B 2.52 -2.91 -1.93"], "highest_saddle": ["In 0.00 0.00 0.00", "B 0.62 -0.36 2.44", "B -0.65 0.38 -2.43", "N 0.63 -0.36 -2.46", "N -0.65 0.38 2.45", "N 1.87 0.37 2.23", "N 0.61 -1.80 2.23", "N -0.64 1.82 -2.23", "N -1.89 -0.35 -2.23", "B 1.89 0.37 -2.25", "B 0.62 -1.82 -2.25", "B -0.65 1.84 2.24", "B -1.92 -0.35 2.24", "N 1.87 1.81 -2.09", "N -0.63 -2.52 -2.09", "N 0.61 2.54 2.09", "N -1.89 -1.79 2.09", "B 1.87 1.82 2.10", "B -0.65 -2.53 2.10", "B 0.62 2.55 -2.10", "B -1.89 -1.81 -2.10", "B 3.12 -0.36 2.02", "B 1.87 -2.53 2.02", "N 3.12 -0.35 -2.04", "N 1.87 -2.52 -2.04", "B -1.89 2.54 -2.02", "B -3.15 0.37 -2.02", "N -1.89 2.54 2.03", "N -3.14 0.37 2.03", "N 3.11 -1.80 1.95", "B 3.12 -1.80 -1.97", "N -3.14 1.81 -1.94", "B -3.15 1.82 1.97", "N 3.11 2.53 1.89", "N -0.64 -3.96 1.90", "N 0.61 3.97 -1.89", "N -3.13 -2.52 -1.89", "B 3.12 2.54 -1.90", "B -0.64 -3.97 -1.90", "B 0.61 3.99 1.89", "B -3.15 -2.52 1.89"]}, "warnings_in_any_run_including_those_set_aside": {"cutoff_below_recommended": "The cutoff of 420 eV is below the recommended 500 eV.", "neb_end_point": "The last end point has a residual force of 0.0529 eV/Å, so the barrier from this end point is underestimated."}, "run_times": ["a first look at one charge, with several r²SCAN relaxations side by side, in our DFT code (129 atoms): 116 s on 16 vCPUs (AMD EPYC).", "a stretch of the search, which is many r²SCAN relaxations and elastic bands, in our DFT code, 2 runs (129 to 433 atoms): 1,260 to 2,613 s each on 16 vCPUs (AMD EPYC).", "r²SCAN single point, in our DFT code, 2 runs (129 atoms): 32 to 58 s each on 16 vCPUs (AMD EPYC).", "r²SCAN single point, at the higher cutoff and on the finer mesh, in our DFT code, 2 runs (433 atoms): 78 to 87 s each on 16 vCPUs (AMD EPYC).", "relaxations in r²SCAN and then in HSE06, in our DFT code (129 atoms): 69 s on 16 vCPUs (AMD EPYC).", "elastic bands in r²SCAN and then in HSE06, with their ends' relaxations, in our DFT code (129 atoms): 263 s on 16 vCPUs (AMD EPYC).", "HSE06 single point, in our DFT code (129 atoms): 55 s on 16 vCPUs (AMD EPYC).", "r²SCAN single points that test a closed shell against spin-polarised states, in our DFT code, 3 runs (129 to 433 atoms): 73 to 373 s each on 16 vCPUs (AMD EPYC)."]}